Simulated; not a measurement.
{"formula": "Ca2Au4Ga3Sb", "space_group": "P-4m2", "property": "optical response and colour of a metal", "method": {"name": "r²SCAN", "program": "dft", "known_error": "In our tests on 21 metals, its reflectance near 633 nm missed the measured one by 4 percentage points in the median, but by 19 to 28 in copper, TiN and AuAl₂, and in an earlier test by 38 in VN."}, "notes": ["The spectrum is that of independent particles, without local fields or spin–orbit coupling. The free electrons' damping isn't calculated, but taken as 0.1 eV. The transitions between bands are smeared by 0.1 eV, and their lifetimes, which would smooth peaks and dips, are left out.", "A reflectance is a flat surface's at normal incidence, and the colour is that of its mirror reflection in daylight. They and ε are means over polarisations. The film is free-standing and has that mean ε, and the sunlight is AM1.5G. The sphere is far smaller than the wavelength, and a value for a range is a mean over photon energy.", "r²SCAN puts the filled d bands of Au too high, so any transitions from them begin too low, in a true metal by some tenths of an eV.", "The lowest plasmon is taken as the first energy at which ε₁ rises through zero with an ε₂ under 2, or under 5 if that zero is sharp. The strongest peak of energy loss can lie far higher. Over 8 eV ε₁ often grazes zero, so the plasmon can be many eV wide, and another zero could have counted. Its energy hasn't been tested against measurement."], "values": {"unscreened_plasma_energy_of_free_electrons_eV": 5.31, "least_unscreened_plasma_energy_over_polarisations_eV": 3.96, "polarisation_of_plasmon_and_onset": "across c", "lowest_plasmon_eV": 12.31, "interband_onset_eV": null, "reflectance_percent": {"450 nm": 51, "550 nm": 59, "633 nm": 63, "650 nm": 64}, "permittivity_at_633_nm": {"ε1": -8.7, "ε2": 14}, "interband_ε2": {"0.5 eV": 75, "0.75 eV": 39, "1 eV": 32, "1.25 eV": 23, "1.5 eV": 19, "2 eV": 13, "3 eV": 11, "5 eV": 6.6}, "plasmonic_quality_−ε1/ε2_at_633_nm": 0.62, "colour_CIELAB": {"L*": 81, "a*": 1, "b*": 8, "C*": 8}, "sunlight_absorbed_by_an_opaque_piece_percent": 33, "daylight_through_a_10_nm_film_percent": 33, "width_of_hyperbolic_range_eV": 0.0, "absorption_of_a_small_sphere_in_water_um2_per_um3": {"400 to 700 nm": 22, "700 to 1350 nm": 4.7}, "mean_interband_ε2_from_800_to_2500_nm": 34}, "structure": {"cell": {"a": 4.43, "c": 10.937}, "sites": [["Ca", "2g", 0, 0.5, 0.2355], ["Au", "1a", 0, 0, 0], ["Au", "1b", 0.5, 0.5, 0], ["Au", "2g", 0, 0.5, 0.6521], ["Ga", "1c", 0.5, 0.5, 0.5], ["Ga", "2g", 0, 0.5, 0.8785], ["Sb", "1d", 0, 0, 0.5]], "relaxed_in": "r²SCAN", "starting_structure": "a calculated one from the Alexandria database"}, "ground_state": {"method": "r²SCAN", "program": "dft", "energy_above_hull_meV_per_atom": 70, "magnetic_order": "none"}, "notes_on_the_results": {"notes": ["The free electrons' plasma energy is 5.31 eV (5.9 across c and 4.0 along c). The plasmon is given for light polarised across c, where the crystal conducts best. With the transitions between bands, the lowest plasmon lies at 12.31 eV, where that polarisation's ε₁ rises through zero and ε₂, with the free electrons' part, is 1.0.", "For light polarised across c, the ε₂ of the transitions between bands is already over 1 at 0.3 eV, the lowest energy that is looked at, so no onset is given. A clear window, in which it stays under 1 just above the plasmon, is looked for only where the plasmon lies under 5 eV.", "At 633 nm, depending on the polarisation, it reflects 65% across c and 59% along c, a contrast of 6 points.", "The absorption of a small sphere of it in water has no strong, clear peak between 0.5 and 5 eV, but rises to 72 μm² per μm³ by 5 eV. The sphere's plasmon needs ε₁ near −3.5 and a small ε₂.", "From 2.47 eV to 2.91 eV, ε₁ is negative for one polarisation and positive for another. But to count as hyperbolic it has to be larger in size than ε₂ in both, and no such range is 0.05 eV wide. Within that stretch it comes nearest at 2.64 eV, where ε is −4.7 + 9.6i across c and 1.4 + 12i along c."]}, "run_times": {"this_property": ["r²SCAN single point with independent-particle optics (10 atoms, 294 k-points, 147-point k-mesh for the optics, 150 bands, k·p interpolation between the k-points): 56 s on 4 vCPUs (AMD EPYC)."]}}